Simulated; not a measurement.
{"formula": "NaTlCeS3", "space_group": "P2_1/m", "property": "effective masses", "method": {"name": "r²SCAN+rVV10 without spin–orbit coupling or phonons, as the bare bands' conductivity masses, averaged over each edge's carriers at 300 K", "program": "The DFT code and BoltzTraP2 26.3.1"}, "notes": ["A carrier's mass is the harmonic mean over directions.", "The distance to the next band is the least at one k-point, among the states within 0.1 eV of the edge.", "A density-of-states mass gives the effective density of states at 300 K, and can lie under the conductivity mass where a band isn't parabolic.", "Spin–orbit coupling on its heavy atoms can change the masses markedly.", "Values are capped at 50 mₑ. A heavier mass is only rough, and the interpolation's noise can make it far too light.", "Coordinates of k are in the reciprocal axes of the conventional cell.", "The remaining notes are on the crystal's structure and ground state.", "r²SCAN leaves the 4f electron of trivalent Ce at the Fermi level, which can make an insulator a metal. A partly filled 4f shell has several states in r²SCAN, and a calculation can end in one that is up to 0.1 eV per atom above the lowest.", "Without spin–orbit coupling, a narrow gap in r²SCAN+rVV10 of a compound of Sb, Te, Hg or Tl can be too wide as well as too narrow.", "With spin–orbit coupling a gap in r²SCAN+rVV10 is usually too narrow, so it needn't be nearer the real one than the gap without."], "caution": "Some of these results are doubtful; see the notes after them.", "values": {"electron_mass_mₑ": "over 50", "electron_masses_by_direction_mₑ": {"along b": 32, "at 3° from c": "over 50", "at 3° from the normal to the bc plane": "over 50"}, "electron_density_of_states_mass_mₑ": 34, "effective_density_of_conduction_states_at_300_K_per_cm3": 5e+21, "conduction_bottom_at": "zone-boundary point k = (0, 0, 0.5)", "distance_to_the_next_conduction_band_eV": 0.0, "hole_mass_mₑ": 2.0, "hole_masses_by_direction_mₑ": {"along a": 0.98, "along b": 2.2, "normal to the ab plane": 23}, "hole_density_of_states_mass_mₑ": 3.4, "effective_density_of_valence_states_at_300_K_per_cm3": 1.6e+20, "valence_top_at": "zone-boundary point k = (0.5, 0, −0.5)", "distance_to_the_next_valence_band_eV": 0.06}, "structure": {"cell": {"a": 7.657, "b": 4.098, "c": 9.654, "beta": 93.34}, "sites": [["Na", "2e", 0.2319, 0.25, 0.4872], ["Tl", "2e", 0.9418, 0.25, 0.8377], ["Ce", "2e", 0.5775, 0.25, 0.189], ["S", "2e", 0.3119, 0.25, 0.979], ["S", "2e", 0.5697, 0.25, 0.6725], ["S", "2e", 0.8814, 0.25, 0.3317]], "relaxed_in": "r²SCAN+rVV10", "starting_structure": "a calculated one from the Alexandria database"}, "ground_state": {"method": "r²SCAN+rVV10", "program": "dft", "energy_above_hull_meV_per_atom": 43, "magnetic_order": "none"}, "notes_on_the_results": {"notes": ["The conduction band comes within 0.02 eV of its bottom at the zone-boundary point k = (0.5, 0, −0.5) too.", "Electrons, whose edge lies at the zone-boundary point k = (0, 0, 0.5): 32.3 mₑ along b, 150 at 3° from c and 590 at 3° from the normal to the bc plane, with a harmonic mean of 76. Their band comes within 0.02 eV of that edge at the zone-boundary point k = (0.5, 0, −0.5), where the gap counts as direct. Their density-of-states mass, with all bands and valleys, is 33.9 mₑ. At the edge's own wavevector, the next band lies 0.04 eV higher. Among the states within 0.1 eV of the edge, that vertical distance falls to zero.", "HSE06 puts the conduction bottom at zone-boundary point k = (0, 0.5, 0.5), so the electrons' masses may differ from these.", "HSE06 puts the valence top near k = (0.5, 0, −0.33), so the holes' masses may differ from these.", "The gap of these bands, 0.74 eV, is well under HSE06's with spin–orbit coupling, 1.32, so their edges may be other states than the real ones, or have other shapes.", "The conduction band may be cerium's 4f, which r²SCAN misplaces.", "A check of the slopes at some points suggests that the interpolation makes the electrons about 9% too heavy.", "The remaining notes are on the crystal's structure and ground state.", "Its Ce comes out tetravalent, with no moment, which is doubtful in a compound without N, O, F or Cl: in our tests Ce was trivalent in all 30 such compounds that had a gap and a measured structure, though most of their formulas ask for that. So the real crystal, if it exists, may have moments on Ce, and then a narrower gap or none, whatever the method's usual error."], "on_the_method": {"known_error": "We have no test on bands as narrow as its electrons', whose masses depend strongly on the functional, and whose real carriers often hop as small polarons."}}, "run_times": {"this_property": ["r²SCAN+rVV10 single point with band energies, 5 runs (12 atoms, 84 k-points): from 11 s (bands at 52 k-points) to 17 s (bands at 291 k-points) on 16 vCPUs, summing to 71 s.", "r²SCAN+rVV10 single point with band energies (12 atoms, 84 k-points, bands at 2 k-points): 9 s on 4 vCPUs (AMD EPYC).", "BoltzTraP2, band interpolation and Boltzmann transport (12 atoms, 16 bands, 564 irreducible k-points): 7 s on 4 vCPUs (Intel Xeon).", "Together these used 20 vCPU-minutes."]}}